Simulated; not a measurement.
{"formula": "LaGeSi", "space_group": "I-4m2", "property": "Bader charges", "method": {"name": "r²SCAN, with Bader's analysis of the density", "program": "our DFT code", "known_error": "In our tests on over 100 crystals, our DFT code's and VASP's mean charges of an element differed by 0.01 e in the median, and by about 0.3 e at most, in perchlorates, where our DFT code's match a calculation with all the electrons."}, "notes": ["A Bader charge is not an oxidation state: in a salt it's usually smaller, and in an alloy it also counts how the atoms share the space.", "Our own script averages the atoms' charges, and gives any maximum of the density on a bond between two like atoms of a non-metal or metalloid to those atoms.", "Electrons between the atoms, as in an electride, count as an atom's unless the density has a maximum there."], "caution": "The crystal's structure or ground state is in some doubt; see the notes after the results.", "structure": {"cell": {"a": 4.318, "c": 14.782}, "sites": [["La", "2a", 0, 0, 0], ["La", "2c", 0, 0.5, 0.25], ["Ge", "4e", 0, 0, 0.4127], ["Si", "4f", 0, 0.5, 0.6704]], "relaxed_in": "r²SCAN", "starting_structure": "a calculated one from the Open Quantum Materials Database"}, "values": {"mean_charges_e": {"La": 1.47, "Ge": -0.83, "Si": -0.64}, "mean_basin_volumes_Å3": {"La": 22.9, "Ge": 23.8, "Si": 22.2}}, "ground_state": {"method": "r²SCAN", "program": "our DFT code", "energy_above_hull_meV_per_atom": 27, "magnetic_order": "none"}, "notes_on_the_results": {"notes": ["The remaining notes are on the crystal's structure and ground state.", "Another structure of this formula, one from OQMD in space group Imma, lies 10 meV per atom below the crystal."]}, "run_times": {"this_property": ["Our DFT code, r²SCAN single point with Bader charges (6 atoms, 800 k-points): 39 s on 4 vCPUs (Intel Xeon)."]}}